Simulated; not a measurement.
{"property": "how strain changes a hop's barrier", "host": "zinc-blende InP", "formula": "InP", "defect": "an interstitial Pt", "symbol": "Pt_i", "method": "Plane-wave PAW DFT, in a supercell of 256 sites with one k-point away from Γ, Gaussian smearing of 0.01 eV and no symmetry, at 0 K and without vibrations, dispersion or spin–orbit coupling. The starts are the lowest form and the highest saddle of the lowest path for long-range travel that a search with elastic bands had found in r²SCAN, without strain and with an older build. r²SCAN relaxed the atoms to 0.005 eV/Å without strain, and to 0.01 at each strain of the series. The saddle, to twice those forces, came from a minimum-mode search that tested its curvature and order once but not its ends, and was mostly followed by relaxations across that mode and our own Newton steps along it. HSE06 and PBEsol each moved the atoms again, without strain. Each method has its own lattice and elastic constants, and its cutoff's middle is 570 eV in r²SCAN, 390 eV in HSE06 and 390 eV in PBEsol. Each relaxed cell was searched for lower electronic states. A strained one starts from the unstrained structure and magnetic order, so another form may come lower under strain. Dipoles come from the stress less the perfect supercell's, averaged over the defect's own symmetry.", "known_error": "This kind missed its check against measurements. The main methods missed five measured migration volumes, all small, by 93% of their mean size on average. Only one was in a host with a gap, germanium, where r²SCAN has the right sign but over twice the size. No saddle's anisotropy was checked. A migration volume can depend on the supercell's size, mostly in oxides and Ge. In r²SCAN a larger supercell changed 13 of 77 migration volumes by over 10% and 0.5 Å³, with a median of 19% among those. Ten of them were among the 32 in oxides, and two among the five in Ge.", "definitions": "Strain and stress are positive in tension. The conventional cell's a lies along x and its b in the plane of x and y, and tensors are listed as xx, yy, zz, yz, xz and xy. The elastic dipole is minus the formation energy's slope in the strain, with the atoms' chemical potentials fixed. The relaxation volume is that energy's slope in the pressure, where 1 Å³ is 6.24 meV/GPa. It's the crystal's change of volume at a fixed number of sites. An atom's listed neighbours are only its nearest, and may leave out bonds that are over about a tenth longer. The barrier is the saddle's energy over the lowest form's, which needn't lie beside it, and leaves out the defect's formation. The migration dipole is the saddle's less the mean over the lowest form's orientations, and a positive migration volume means that pressure raises the barrier. Under biaxial strain the crystal is a film on the named plane with a free face, and under uniaxial stress a bar along the named direction with free sides, both by linear elasticity. Slopes are for the printed orientation under each equivalent plane or direction. The series takes at each sign the one that lowers the energy most, as if the defect could turn, and does so for the form and the saddle separately, so it gives the easiest copy of this hop, which needn't be enough for long-range travel. The barrier's slopes hold only while a strain splits the lowest form's orientations by less than kT.", "notes": ["This charge needn't be the stable one at a given Fermi level.", "At a biaxial strain of +2% in r²SCAN, the saddle may have changed its form, as an atom moved 0.51 Å and its energy is 17 meV higher than the stresses account for."], "host_crystal": {"space_group": "F-43m", "a_b_c_Å": {"r²SCAN": [5.907, 5.907, 5.907], "HSE06": [5.902, 5.902, 5.902], "PBEsol": [5.878, 5.878, 5.878]}, "volume_per_atom_Å3": {"r²SCAN": 25.76, "HSE06": 25.7, "PBEsol": 25.39}, "bulk_modulus_GPa": {"r²SCAN": 68, "HSE06": 69, "PBEsol": 67}, "elastic_constants_in_r²SCAN_GPa": {"C11": 98, "C12": 53, "C44": 46}, "band_gap_eV": {"r²SCAN": 1.03, "HSE06": 1.36, "PBEsol": 0.57}, "gap_under_pressure_meV_per_GPa": {"r²SCAN": 85.4, "HSE06": 88.5, "PBEsol": 80.2}}, "lowest_form": {"charge": 0, "net_spin_μB": 0, "structure_in_r²SCAN": {"point_group_within_0.04_Å": "m", "in_words": "One Pt lies between the sites, with 2 P at 2.37 Å, 1 In at 2.56 Å, 1 P at 2.72 Å and 2 In at 2.76 Å.", "nearest_atoms_Å": ["Pt 0.00 0.00 0.00", "P 2.03 -1.04 -0.64", "P -1.04 2.03 -0.64", "In 0.52 0.52 -2.45", "P -1.01 -1.01 2.32", "In 0.47 -2.59 0.83", "In -2.59 0.47 0.83"]}, "Bader_charges_and_volumes_in_r²SCAN": "Pt -0.56 e and 23.6 Å³; the perfect host's In +0.97 e and 21.6 Å³; the perfect host's P -0.97 e and 30.0 Å³", "elastic_dipole_eV": {"r²SCAN": [5.6, 5.6, 7.3, 0.5, 0.5, 0.7], "HSE06": [5.5, 5.5, 6.8, 0.5, 0.5, 0.6], "PBEsol": [5.2, 5.2, 5.2, 0.6, 0.6, 0.6]}, "relaxation_volume_Å3": {"r²SCAN": 14.5, "HSE06": 13.7, "PBEsol": 12.5}}, "saddle": {"charge": 0, "net_spin_μB": 0, "structure_in_r²SCAN": {"point_group_within_0.04_Å": "m", "in_words": "One Pt lies between the sites, with 3 P at 2.44 to 2.59 Å, 1 In at 2.52 Å and 3 In at 2.77 to 2.86 Å. One In has 1 P at 2.40 Å, 1 Pt at 2.52 Å and 3 P at 2.69 to 2.76 Å, and lies 0.65 Å from a site of In, which in the perfect crystal has 4 neighbours at a mean 2.56 Å. The host's other largest moves are P by 0.49 Å.", "nearest_atoms_Å": ["In -0.76 0.66 0.76", "Pt 0.76 -0.66 -0.76", "P -2.12 2.08 2.12", "P 1.04 1.75 -1.04", "P 1.03 -1.08 1.78", "P -1.78 -1.08 -1.03", "In 2.61 0.25 -2.61", "In -0.27 -2.61 -2.58", "In 2.58 -2.61 0.27"]}, "Bader_charges_and_volumes_in_r²SCAN": "Pt -0.52 e and 22.4 Å³; In +0.97 e and 21.1 Å³", "elastic_dipole_eV": {"r²SCAN": [4.9, 4.7, 4.9, 2.5, -3.0, -2.5], "HSE06": [4.9, 4.7, 4.9, 2.2, -3.0, -2.2], "PBEsol": [4.2, 4.2, 4.2, 2.5, -2.5, -2.5]}, "relaxation_volume_Å3": {"r²SCAN": 11.4, "HSE06": 11.2, "PBEsol": 10.2}}, "hop": {"largest_moves_between_its_ends": "Pt by (-1.8, 0.0, -1.8) Å", "barrier_eV": {"r²SCAN": 0.89, "HSE06": 0.9, "PBEsol": 0.73}, "migration_dipole_eV": {"r²SCAN": [-1.3, -1.4, -1.3, 2.5, -3.0, -2.5], "HSE06": [-1.0, -1.2, -1.0, 2.2, -3.0, -2.2], "PBEsol": [-1.0, -1.0, -1.0, 2.5, -2.5, -2.5]}, "migration_volume_Å3": {"r²SCAN": -3.1, "HSE06": -2.5, "PBEsol": -2.3}, "slopes_of_the_barrier": {"meV_per_%_of_biaxial_strain": {"(0 0 1), (1 0 0)": {"r²SCAN": 13, "HSE06": 11, "PBEsol": 9}, "(0 1 0)": {"r²SCAN": 10, "HSE06": 8, "PBEsol": 9}}, "meV_per_%_of_strain_under_uniaxial_stress": {"[1 1 0], [0 1 -1]": {"r²SCAN": 31, "HSE06": 28, "PBEsol": 30}, "[1 -1 0], [0 1 1]": {"r²SCAN": -18, "HSE06": -17, "PBEsol": -21}, "[1 0 -1]": {"r²SCAN": -25, "HSE06": -26, "PBEsol": -21}, "[1 0 1]": {"r²SCAN": 35, "HSE06": 34, "PBEsol": 30}}}, "classical_rates_with_an_assumed_prefactor_of_1e13_per_s": {"at_400_°C": {"log10_of_hops_per_s": {"r²SCAN": 6.3, "HSE06": 6.3, "PBEsol": 7.6}, "factor_at_1_GPa_of_pressure": {"r²SCAN": 1.4, "HSE06": 1.3, "PBEsol": 1.3}, "range_of_the_methods_in_decades": 1.3}}}, "agreement_of_the_methods": "Each of the defect's volumes and slopes has 3 methods. Of the 9 that aren't close to zero, they agree on every sign, and their range is a median 18% of the largest size.", "series_in_r²SCAN": {"hydrostatic_pressure": {"volume_change_%": [-1.5, 0.0, 1.5], "pressure_GPa": [1.06, 0.0, -0.99], "lowest_form": {"change_in_formation_energy_meV": [89, 0, -93], "mean_distance_from_Pt_to_its_2_nearest_P_Å": [2.451, 2.371, 2.361]}, "saddle": {"change_in_formation_energy_meV": [74, 0, -72], "mean_distance_from_Pt_to_its_3_nearest_P_Å": [2.523, 2.538, 2.56]}, "barrier_eV": [0.877, 0.892, 0.913]}, "biaxial_strain_on_(0 0 1)_unless_another_is_named": {"strain_%": [-2.0, -1.0, 0.0, 1.0, 2.0], "stress_GPa": [-1.98, -0.96, 0.0, 0.9, 1.75], "volume_change_per_unit_strain": 0.91, "lowest_form": {"plane": ["(0 0 1)", "(0 0 1)", null, "(0 1 0)", "(0 1 0)"], "change_in_formation_energy_meV": [55, 30, 0, -74, -157], "mean_distance_from_Pt_to_its_2_nearest_P_Å": [2.333, 2.348, 2.371, 2.351, 2.341]}, "saddle": {"plane": ["(0 0 1)", "(0 0 1)", null, "(0 1 0)", "(0 1 0)"], "change_in_formation_energy_meV": [76, 40, 0, -50, -120], "mean_distance_from_Pt_to_its_3_nearest_P_Å": [2.534, 2.535, 2.538, 2.566, 2.881]}, "barrier_eV": [0.913, 0.903, 0.892, 0.915, 0.93]}, "uniaxial_stress_along_[1 1 0]_unless_another_is_named": {"strain_%": [-1.0, 0.0, 1.0], "stress_GPa": [-0.94, 0.0, 0.91], "volume_change_per_unit_strain": 0.45, "lowest_form": {"direction": ["[1 -1 0]", null, "[0 1 1]"], "change_in_formation_energy_meV": [7, 0, -42], "mean_distance_from_Pt_to_its_2_nearest_P_Å": [2.351, 2.371, 2.362]}, "saddle": {"direction": ["[1 0 1]", null, "[1 0 -1]"], "change_in_formation_energy_meV": [-8, 0, -55], "mean_distance_from_Pt_to_its_3_nearest_P_Å": [2.532, 2.538, 2.552]}, "barrier_eV": [0.877, 0.892, 0.879]}}, "run_times": ["r²SCAN relaxation and search for lower states of the perfect supercell, in the DFT code (256 atoms): 238 s on 32 vCPUs (AMD EPYC).", "r²SCAN relaxation and search for lower states, in the DFT code (257 atoms): 1,050 s on 32 vCPUs (AMD EPYC 9755).", "r²SCAN relaxations and searches for lower states under strain of the perfect supercell, in the DFT code, 7 runs (256 atoms): 348 to 792 s each on 32 vCPUs (AMD EPYC).", "r²SCAN relaxations and searches for lower states under strain, in the DFT code (257 atoms): 6,383 s on 32 vCPUs (AMD EPYC 9755).", "r²SCAN saddle search and search for lower states, in the DFT code (257 atoms): 2,402 s on 32 vCPUs (AMD EPYC 9755).", "r²SCAN saddle searches and searches for lower states under strain, in the DFT code (257 atoms): 9,109 s on 32 vCPUs (Intel Xeon 6975P-C).", "HSE06 relaxation and search for lower states of the perfect supercell, in the DFT code (256 atoms): 72 s on one H200.", "HSE06 relaxation and search for lower states, in the DFT code (257 atoms): 115 s on one H100.", "HSE06 saddle search and search for lower states, in the DFT code (257 atoms): 79 s on one H100.", "PBEsol relaxation and search for lower states of the perfect supercell, in the DFT code (256 atoms): 129 s on 32 vCPUs (AMD EPYC).", "PBEsol relaxation and search for lower states, in the DFT code (257 atoms): 267 s on 32 vCPUs (Intel Xeon 6975P-C).", "PBEsol saddle search and search for lower states, in the DFT code (257 atoms): 401 s on 32 vCPUs (AMD EPYC 9755)."]}